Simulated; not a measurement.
{"material": "amorphous SiO₂/largely crystalline HfO₂ with an oxide layer of 50% Ba and 50% Tl", "family": "dipole layers between amorphous silica and largely crystalline hafnia", "design": {"dopant": "Tl", "codopant": "Ba", "share": 50}, "added_cations_1e14_per_cm2": {"Ba": 3.63, "Tl": 3.63}, "method": "Learned potentials made this structure. NEP89 quenched the two films, and PET-MAD relaxed them, and then, with every mass set to 25 u, melted the middle of the stack at 5000 K, held it at 3200 K for 4.5 ps, cooled it to 1400 K in 9 ps and then to 100 K, and relaxed it. r²SCAN at 500 eV (PAW, Γ point, dipole correction) then relaxed it for up to 12 steps, towards 0.12 eV/Å. Atoms tagged 0 stayed where the potentials put them, and those tagged 2 moved as one body. The undoped stacks' and crystalline oxides' values were calculated beforehand in the DFT code, with the same PAW files. A threshold shift is the vacuum step of a blank, which is the same stack with a layer of HfO₂, less this stack's.", "check_against_measurements": "This method missed its check: for six elements, differences between mean shifts were 0.32 V off, where 0.25 was allowed and predicting no change gives 0.44. That supports a large change's direction, and not its size. The other quantities are unchecked. No measured shift was compared for Ba. No measured shift was compared for Tl.", "limits": "There is no silicon channel, gate metal or fixed charge, and the layer was put at the interface by hand. The potentials have no explicit long-range electrostatics. PET-MAD's energies favour large dipoles more than r²SCAN's do, so it probably exaggerates differences between layers. The slab's free faces can set its gap. The melt's height is fixed by an assumed volume for each oxide, which the added thickness mostly repeats.", "note": "This is one small glass. Its step scatters from glass to glass by 0.6 to 1.2 V, depending on the layer, so only the mean of many is a prediction. A state's shares are as the DFT code divides it among the atoms, and another division would give other shares.", "zero_of_the_shifts": "The blank only adds HfO₂ to HfO₂, which should shift nothing, yet its vacuum step lies 0.26 ± 0.05 V from that of the stack with no layer, for an unknown cause. So the zero of these shifts is unsure by about that much, and those from the blank were mostly more negative than the measured ones.", "threshold_shift_of_all_cells_V": {"mean": -1.198, "standard_error": 0.087, "cells": 123, "mean_from_the_stack_with_no_layer": -0.944}, "r2SCAN": {"vacuum_step_hafnia_less_silica_eV": -0.559, "slab_gap_eV": 3.6, "highest_filled_state_shares": {"Si": 0.01, "O": 0.64, "Hf": 0.02, "Tl": 0.32, "Ba": 0.0}, "lowest_empty_state_shares": {"Si": 0.01, "O": 0.31, "Hf": 0.03, "Tl": 0.6, "Ba": 0.05}, "threshold_shift_V": -1.354, "largest_force_left_eV_per_angstrom": 0.231, "dopants": {"Ba": {"effective_coordination_number": 5.07, "oxygen_bond_angstrom": 2.644, "share_of_its_oxygens_on_Si": 0.47, "share_of_its_oxygens_on_Hf": 0.59}, "Tl": {"effective_coordination_number": 2.44, "oxygen_bond_angstrom": 2.531, "share_of_its_oxygens_on_Si": 0.5, "share_of_its_oxygens_on_Hf": 0.5}}, "Si_O_Si_bridges": 43, "oxygens_on_one_Si": 10, "O_O_bonds": 0}, "structure_from_the_learned_potentials": {"cell_angstrom": [10.5, 10.5, 29.0], "elements": "Si Si O O O O Si Si O Si Si Si O O Si O O O O O Si Si Si O Si Si O O Si Si O Si O O O O O Si Si O O O O O O O O O O O Si O Si O O O Si O O O Si O O O O O O O O Si Si O O O O O O O O Hf Hf O Hf Hf O O Hf O O Hf Hf O O O Hf O O O O O O O Hf O O Hf Hf Hf Hf O O Hf Hf O O O Hf Hf O O O O O O Hf O O Hf Hf O O O O Hf O O Hf O O O Hf O Hf O Tl O Tl Ba Ba Ba O O Tl O O O Tl Ba", "tags": "01010001011101111101010101100000111011110001101110110101101000011001101012222211222222211221121212121111111222211221222111212212121221111122111111111111111111", "positions_angstrom": [[0.085, 1.847, 6.077], [1.049, 8.243, 9.152], [5.733, 1.923, 8.739], [1.472, 3.39, 11.26], [9.48, 2.924, 5.446], [9.494, 8.159, 6.017], [8.336, 3.964, 6.072], [2.078, 9.253, 11.835], [6.788, 7.422, 5.787], [3.043, 3.765, 11.053], [6.88, 1.97, 9.928], [3.363, 1.373, 12.834], [6.843, 3.628, 5.498], [5.441, 6.912, 11.703], [5.792, 8.132, 10.656], [3.78, 6.414, 13.833], [5.227, 9.429, 11.414], [9.077, 1.046, 14.781], [8.656, 5.58, 5.968], [8.893, 7.409, 12.891], [0.212, 9.227, 6.368], [10.428, 3.841, 11.182], [4.4, 2.756, 8.344], [7.004, 2.604, 13.39], [8.275, 7.118, 6.449], [8.52, 7.349, 9.609], [1.449, 9.243, 10.334], [4.267, 8.167, 5.006], [3.259, 9.254, 5.756], [3.869, 7.798, 8.124], [1.657, 8.867, 5.644], [5.261, 3.991, 5.759], [7.884, 4.958, 12.786], [8.279, 6.061, 10.531], [0.99, 9.187, 12.989], [4.216, 2.88, 5.134], [3.018, 7.93, 11.828], [5.962, 0.049, 12.304], [8.872, 6.057, 12.069], [3.563, 3.387, 9.567], [1.594, 2.156, 5.528], [10.28, 0.24, 5.881], [2.362, 7.375, 8.552], [4.905, 7.938, 9.335], [2.748, 0.251, 11.852], [8.092, 7.309, 8.069], [8.346, 1.638, 9.263], [2.45, 1.749, 14.085], [7.007, 3.36, 10.772], [3.715, 9.208, 7.326], [7.736, 3.408, 12.271], [7.388, 8.378, 10.281], [5.203, 6.975, 5.685], [9.335, 2.893, 11.983], [8.313, 3.641, 7.653], [7.011, 9.953, 13.349], [9.67, 0.726, 16.196], [0.012, 2.103, 7.678], [10.152, 7.543, 9.68], [4.516, 6.73, 7.124], [3.172, 1.799, 5.805], [5.078, 5.465, 5.059], [3.427, 1.845, 7.416], [3.365, 5.301, 11.412], [10.007, 3.728, 9.626], [3.462, 0.288, 5.248], [4.916, 3.97, 7.371], [3.798, 2.754, 12.068], [6.72, 0.873, 11.109], [9.313, 2.744, 8.547], [3.878, 6.624, 12.261], [0.502, 9.185, 7.986], [5.767, 0.919, 18.127], [4.366, 4.176, 22.182], [1.889, 2.42, 23.939], [4.698, 5.925, 23.993], [9.948, 2.418, 23.994], [1.889, 5.923, 23.94], [0.32, 4.072, 18.275], [9.588, 5.928, 18.59], [3.255, 9.422, 22.466], [7.138, 9.424, 23.938], [5.843, 7.671, 23.568], [0.591, 4.168, 23.569], [4.365, 0.673, 22.183], [1.838, 7.673, 21.981], [0.59, 7.669, 23.568], [2.88, 7.136, 18.158], [2.643, 9.904, 15.816], [0.594, 0.668, 23.569], [8.506, 9.421, 22.466], [0.54, 2.49, 20.188], [8.23, 7.611, 18.314], [9.618, 0.67, 22.182], [4.37, 2.461, 18.466], [7.088, 7.669, 21.981], [5.712, 9.338, 19.963], [1.889, 9.421, 23.939], [0.253, 7.992, 18.718], [7.14, 5.924, 23.941], [8.264, 2.29, 20.21], [2.62, 9.406, 20.217], [6.905, 4.126, 19.845], [8.361, 4.146, 18.376], [5.712, 2.442, 20.137], [1.845, 7.512, 19.822], [1.693, 4.149, 19.848], [3.254, 5.925, 22.467], [5.84, 0.671, 23.569], [4.697, 9.422, 23.993], [7.136, 2.421, 23.938], [2.4, 1.263, 16.054], [9.378, 9.325, 18.4], [9.948, 5.919, 23.991], [1.838, 4.172, 21.983], [5.629, 7.205, 18.123], [8.505, 2.419, 22.467], [8.505, 5.92, 22.466], [4.695, 2.425, 23.995], [9.947, 6.052, 16.601], [3.074, 2.44, 20.31], [9.951, 9.63, 16.437], [9.616, 4.167, 22.183], [8.251, 9.602, 20.129], [3.255, 2.424, 22.466], [7.088, 0.671, 21.982], [0.037, 0.357, 19.063], [5.84, 4.173, 23.57], [9.652, 2.422, 18.72], [7.085, 4.173, 21.983], [8.255, 5.914, 20.295], [1.838, 0.674, 21.982], [9.616, 7.67, 22.179], [6.789, 7.588, 19.783], [8.595, 1.014, 17.472], [3.035, 4.161, 18.311], [6.665, 0.597, 19.903], [5.593, 4.164, 18.201], [4.366, 7.674, 22.18], [9.948, 9.419, 23.993], [1.779, 0.784, 19.9], [0.555, 5.872, 20.02], [4.366, 5.775, 18.711], [5.723, 5.821, 20.229], [4.701, 4.309, 14.538], [4.116, 2.246, 16.394], [6.87, 7.697, 14.214], [4.294, 9.267, 17.66], [6.516, 1.326, 15.419], [1.129, 7.915, 15.159], [0.419, 1.722, 16.623], [2.783, 1.028, 18.187], [7.928, 4.982, 15.83], [4.836, 0.778, 13.243], [10.332, 5.308, 11.871], [3.074, 5.858, 20.37], [1.224, 4.443, 16.092], [9.375, 0.004, 12.457]]}, "structure_after_r2SCAN": {"cell_angstrom": [10.5, 10.5, 29.0], "elements": "Si Si O O O O Si Si O Si Si Si O O Si O O O O O Si Si Si O Si Si O O Si Si O Si O O O O O Si Si O O O O O O O O O O O Si O Si O O O Si O O O Si O O O O O O O O Si Si O O O O O O O O Hf Hf O Hf Hf O O Hf O O Hf Hf O O O Hf O O O O O O O Hf O O Hf Hf Hf Hf O O Hf Hf O O O Hf Hf O O O O O O Hf O O Hf Hf O O O O Hf O O Hf O O O Hf O Hf O Tl O Tl Ba Ba Ba O O Tl O O O Tl Ba", "tags": "01010001011101111101010101100000111011110001101110110101101000011001101012222211222222211221121212121111111222211221222111212212121221111122111111111111111111", "positions_angstrom": [[0.085, 1.847, 6.077], [1.068, 8.221, 9.149], [5.733, 1.923, 8.739], [1.484, 3.061, 11.303], [9.48, 2.924, 5.446], [9.494, 8.159, 6.017], [8.336, 3.964, 6.072], [2.363, 8.864, 11.871], [6.788, 7.422, 5.787], [3.064, 3.419, 11.148], [6.882, 1.824, 9.913], [3.63, 0.96, 12.92], [6.843, 3.628, 5.498], [5.586, 6.444, 11.265], [5.888, 7.909, 10.6], [4.397, 6.059, 13.682], [5.533, 8.954, 11.78], [9.718, -0.104, 14.969], [8.656, 5.58, 5.968], [8.988, 7.279, 12.678], [0.212, 9.227, 6.368], [10.487, 3.629, 11.206], [4.4, 2.756, 8.344], [7.167, 2.512, 13.522], [8.275, 7.118, 6.449], [8.585, 7.222, 9.58], [1.53, 9.041, 10.451], [4.267, 8.167, 5.006], [3.259, 9.254, 5.756], [3.869, 7.798, 8.124], [1.657, 8.867, 5.644], [5.261, 3.991, 5.759], [7.964, 4.823, 12.707], [8.42, 5.86, 10.404], [1.388, 8.687, 13.108], [4.216, 2.88, 5.134], [3.26, 7.525, 11.732], [6.248, -0.183, 12.304], [8.968, 5.873, 11.958], [3.569, 3.215, 9.628], [1.594, 2.156, 5.528], [10.28, 0.24, 5.881], [2.362, 7.375, 8.552], [4.912, 8.083, 9.322], [3.076, -0.168, 11.896], [8.092, 7.309, 8.069], [8.35, 1.604, 9.212], [2.796, 1.056, 14.271], [7.0, 3.134, 10.875], [3.715, 9.208, 7.326], [7.826, 3.244, 12.302], [7.471, 8.21, 10.272], [5.203, 6.975, 5.685], [9.389, 2.692, 11.998], [8.313, 3.641, 7.653], [7.455, 9.929, 13.263], [10.44, -0.562, 16.286], [0.012, 2.103, 7.678], [10.194, 7.488, 9.648], [4.516, 6.73, 7.124], [3.172, 1.799, 5.805], [5.078, 5.465, 5.059], [3.427, 1.845, 7.416], [3.358, 4.945, 11.514], [10.048, 3.645, 9.656], [3.462, 0.288, 5.248], [4.916, 3.97, 7.371], [3.79, 2.397, 12.158], [6.662, 0.581, 10.921], [9.313, 2.744, 8.547], [4.18, 6.224, 12.113], [0.502, 9.185, 7.986], [6.803, -0.346, 17.962], [5.575, 2.824, 22.074], [3.099, 1.069, 23.832], [5.908, 4.574, 23.886], [11.157, 1.067, 23.886], [3.099, 4.572, 23.832], [1.522, 2.796, 18.171], [10.791, 4.559, 18.537], [4.465, 8.071, 22.359], [8.348, 8.073, 23.83], [7.053, 6.32, 23.46], [1.801, 2.816, 23.461], [5.575, -0.678, 22.075], [3.047, 6.322, 21.873], [1.8, 6.318, 23.46], [4.065, 5.817, 18.054], [3.618, 8.865, 15.618], [1.803, -0.683, 23.462], [9.716, 8.07, 22.359], [1.727, 1.17, 20.077], [9.376, 6.254, 18.203], [10.827, -0.681, 22.074], [5.462, 1.159, 18.414], [8.298, 6.318, 21.873], [6.958, 8.08, 19.734], [3.099, 8.069, 23.832], [1.431, 6.634, 18.65], [8.349, 4.573, 23.833], [9.456, 0.974, 20.142], [3.828, 8.071, 20.092], [8.098, 2.797, 19.742], [9.542, 2.793, 18.276], [6.911, 1.099, 20.014], [3.046, 6.182, 19.722], [2.882, 2.841, 19.769], [4.464, 4.574, 22.359], [7.05, -0.68, 23.461], [5.907, 8.07, 23.886], [8.345, 1.069, 23.831], [3.295, 0.159, 16.068], [10.546, 7.96, 18.395], [11.158, 4.568, 23.884], [3.048, 2.821, 21.876], [6.81, 5.911, 17.97], [9.714, 1.067, 22.36], [9.715, 4.568, 22.358], [5.905, 1.074, 23.887], [11.021, 4.872, 16.531], [4.263, 1.09, 20.212], [10.827, 8.362, 16.377], [10.825, 2.816, 22.075], [9.454, 8.163, 20.103], [4.465, 1.073, 22.359], [8.297, -0.68, 21.874], [1.21, -1.028, 19.03], [7.05, 2.822, 23.462], [10.857, 1.125, 18.631], [8.295, 2.822, 21.876], [9.462, 4.57, 20.187], [3.048, -0.677, 21.874], [10.826, 6.319, 22.072], [7.962, 6.305, 19.69], [9.522, -0.414, 17.722], [4.211, 2.878, 18.255], [7.938, -0.654, 19.658], [6.772, 2.816, 18.075], [5.576, 6.322, 22.072], [11.157, 8.068, 23.886], [2.933, -0.57, 19.829], [1.759, 4.543, 19.961], [5.563, 4.465, 18.592], [6.923, 4.509, 20.096], [5.461, 4.002, 14.816], [5.016, 1.112, 16.316], [7.071, 7.598, 14.107], [5.379, 8.016, 17.487], [7.441, 0.978, 15.511], [2.029, 6.986, 14.906], [1.211, 0.426, 16.71], [3.835, -0.248, 18.082], [8.652, 5.06, 16.041], [5.169, 0.564, 13.245], [10.429, 5.11, 11.872], [4.287, 4.542, 20.266], [2.361, 3.51, 15.98], [9.814, -0.573, 12.421]]}, "run_times": ["melt and quench of 2 cells with the learned potential PET-MAD, 64 runs (158 atoms): 1,939 to 5,186 s each on 4 vCPUs (AMD EPYC, Intel Xeon).", "r²SCAN relaxation, 123 runs (158 atoms): 122 to 1,612 s each on 16 vCPUs (AMD EPYC, Intel Xeon).", "HSE06 single point, 4 runs (158 atoms): 371 to 1,193 s each on 16 vCPUs (AMD EPYC, Intel Xeon)."]}